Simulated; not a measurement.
{"series": "Core levels of the products of the adsorption of compounds of S on bare Si(100), with buckled dimers (p(2×2))", "what_changes": "the ligands", "about": "These values are gathered from the members' own records, and the series may have further members that aren't given here. A pair of members is compared in the methods that have both. The methods disagree on it if two put it in opposite orders, each by more than any stated margin, and it's otherwise too close to tell if one is within that margin. Signs are counted likewise. A percentage is null where the mean size is within the margin. Agreement between methods doesn't show that they're right.", "quantities": [{"quantity": "shift of the named atom's line from the free molecule's, in eV", "methods_and_checks": ["Plane-wave PAW DFT in VASP 6.6.1, as the difference of total energies with and without a core hole, corrected on a surface for the hole's periodic images. Each functional takes the same structure, which r²SCAN+rVV10 in our DFT code relaxed, mostly from a learned potential's proposal. Each element's binding energies are tied to one measured line, so the functionals' agreement on their size shows little, and it's their changes between members that test them. The runs have a frozen core, and on our test molecules r²SCAN's 2p shifts of Al, Si, P and S were on average 6 to 7% larger than all-electron PySCF's, by up to 0.6 eV, and some metals' were off by as large a share or more. A small shift whose initial- and final-state parts nearly cancel can be off by a larger one. A member with unlike atoms of an element gives the sort that its note names. Unless the quantity names an element, that atom can be of another element from one member to the next, as the one that binds comes first. Outside metals each face has its own zero, its vacuum level, so a change of binding energy between faces includes that of their potentials, and spectra wouldn't show it as it stands. Members can differ in their site and coverage, and their own records have the known errors."], "members": [{"member": "SOCl2", "note": "2p3/2 of Cl, bonded to Si of the surface; counted from free SOCl2's Cl bonded to S; its sort is unchecked against measurements", "r²SCAN": -2.49, "HSE06": -2.58, "PBEsol": -2.55}, {"member": "SF4", "note": "2p3/2 of S in FS, bonded to F, and to Si of the surface; counted from free SF4's S bonded to 4 F; its own record has a doubt; its sort is unchecked against measurements. Its energy was slow to settle, probably as electrons drifted into a level that the hole pulls down, so every functional's value may include some or all of that transfer.", "r²SCAN": -9.29, "HSE06": -9.55, "PBEsol": -9.03}, {"member": "SF6", "note": "2p3/2 of S in F3S, bonded to 3 F, and to Si of the surface; counted from free SF6's S bonded to 6 F; its own record has a doubt; its sort is unchecked against measurements. Its energy was slow to settle, probably as electrons drifted into a level that the hole pulls down, so every functional's value may include some or all of that transfer.", "r²SCAN": -8.63, "HSE06": -8.62, "PBEsol": -8.34}], "agreement": {"margin": 0.1, "all methods": {"on_each_member's_sign": {"agree": 3, "disagree": 0}, "on_each_pair's_order": {"agree": 3, "disagree": 0}}, "HSE06 against r²SCAN": {"on_each_member's_sign": {"agree": 3, "disagree": 0}, "on_each_pair's_order": {"agree": 3, "disagree": 0}, "mean_difference": -0.113, "mean_absolute_difference_as_percent_of_the_mean_size": 1.8, "mean_absolute_difference_in_changes_between_members_as_percent_of_their_mean_size": 4.0}, "PBEsol against r²SCAN": {"on_each_member's_sign": {"agree": 3, "disagree": 0}, "on_each_pair's_order": {"agree": 3, "disagree": 0}, "mean_difference": 0.163, "mean_absolute_difference_as_percent_of_the_mean_size": 3.0, "mean_absolute_difference_in_changes_between_members_as_percent_of_their_mean_size": 5.1}}}, {"quantity": "S 2p3/2 binding energy from the clean face's vacuum level, in eV", "methods_and_checks": ["Plane-wave PAW DFT in VASP 6.6.1, as the difference of total energies with and without a core hole, corrected on a surface for the hole's periodic images. Each functional takes the same structure, which r²SCAN+rVV10 in our DFT code relaxed, mostly from a learned potential's proposal. Each element's binding energies are tied to one measured line, so the functionals' agreement on their size shows little, and it's their changes between members that test them. The runs have a frozen core, and on our test molecules r²SCAN's 2p shifts of Al, Si, P and S were on average 6 to 7% larger than all-electron PySCF's, by up to 0.6 eV, and some metals' were off by as large a share or more. A small shift whose initial- and final-state parts nearly cancel can be off by a larger one. A member with unlike atoms of an element gives the sort that its note names. Unless the quantity names an element, that atom can be of another element from one member to the next, as the one that binds comes first. Outside metals each face has its own zero, its vacuum level, so a change of binding energy between faces includes that of their potentials, and spectra wouldn't show it as it stands. Members can differ in their site and coverage, and their own records have the known errors."], "members": [{"member": "SOCl2", "note": "2p3/2 of S in OS, bonded to O, and to Si of the surface; its own record has a doubt; its sort is unchecked against measurements. Its energy was slow to settle, probably as electrons drifted into a level that the hole pulls down, so every functional's value may include some or all of that transfer.", "r²SCAN": 167.73, "HSE06": 167.83, "PBEsol": 167.67}, {"member": "SF4", "note": "2p3/2 of S in FS, bonded to F, and to Si of the surface; its own record has a doubt; its sort is unchecked against measurements. Its energy was slow to settle, probably as electrons drifted into a level that the hole pulls down, so every functional's value may include some or all of that transfer.", "r²SCAN": 168.11, "HSE06": 168.21, "PBEsol": 168.02}, {"member": "SF6", "note": "2p3/2 of S in F3S, bonded to 3 F, and to Si of the surface; its own record has a doubt; its sort is unchecked against measurements. Its energy was slow to settle, probably as electrons drifted into a level that the hole pulls down, so every functional's value may include some or all of that transfer.", "r²SCAN": 171.45, "HSE06": 171.77, "PBEsol": 171.23}], "agreement": {"margin": 0.1, "all methods": {"on_each_member's_sign": {"agree": 3, "disagree": 0}, "on_each_pair's_order": {"agree": 3, "disagree": 0}}, "HSE06 against r²SCAN": {"on_each_member's_sign": {"agree": 3, "disagree": 0}, "on_each_pair's_order": {"agree": 3, "disagree": 0}, "mean_difference": 0.173, "mean_absolute_difference_as_percent_of_the_mean_size": 0.1, "mean_absolute_difference_in_changes_between_members_as_percent_of_their_mean_size": 5.9}, "PBEsol against r²SCAN": {"on_each_member's_sign": {"agree": 3, "disagree": 0}, "on_each_pair's_order": {"agree": 3, "disagree": 0}, "mean_difference": -0.123, "mean_absolute_difference_as_percent_of_the_mean_size": 0.1, "mean_absolute_difference_in_changes_between_members_as_percent_of_their_mean_size": 4.3}}}, {"quantity": "shift from the substrate's own line, of a surface atom that the species has changed, in eV", "methods_and_checks": ["Plane-wave PAW DFT in VASP 6.6.1, as the difference of total energies with and without a core hole, corrected on a surface for the hole's periodic images. Each functional takes the same structure, which r²SCAN+rVV10 in our DFT code relaxed, mostly from a learned potential's proposal. Each element's binding energies are tied to one measured line, so the functionals' agreement on their size shows little, and it's their changes between members that test them. The runs have a frozen core, and on our test molecules r²SCAN's 2p shifts of Al, Si, P and S were on average 6 to 7% larger than all-electron PySCF's, by up to 0.6 eV, and some metals' were off by as large a share or more. A small shift whose initial- and final-state parts nearly cancel can be off by a larger one. A member with unlike atoms of an element gives the sort that its note names. Unless the quantity names an element, that atom can be of another element from one member to the next, as the one that binds comes first. Outside metals each face has its own zero, its vacuum level, so a change of binding energy between faces includes that of their potentials, and spectra wouldn't show it as it stands. Members can differ in their site and coverage, and their own records have the known errors."], "members": [{"member": "SOCl2", "note": "2p3/2 of surface Si bonded to 3 Si, and to O of the species; its sort is unchecked against measurements", "r²SCAN": 0.86, "HSE06": 0.88, "PBEsol": 0.75}, {"member": "SF4", "note": "2p3/2 of surface Si bonded to 3 Si, and to F of the species; its own record has a doubt; its sort is unchecked against measurements", "r²SCAN": 1.01, "HSE06": 1.03, "PBEsol": 0.91}, {"member": "SF6", "note": "2p3/2 of surface Si bonded to 3 Si, and to F of the species; its sort is unchecked against measurements", "r²SCAN": 1.2, "HSE06": 1.22, "PBEsol": 1.08}], "agreement": {"margin": 0.1, "all methods": {"on_each_member's_sign": {"agree": 3, "disagree": 0}, "on_each_pair's_order": {"agree": 3, "disagree": 0}}, "HSE06 against r²SCAN": {"on_each_member's_sign": {"agree": 3, "disagree": 0}, "on_each_pair's_order": {"agree": 3, "disagree": 0}, "mean_difference": 0.02, "mean_absolute_difference_as_percent_of_the_mean_size": 2.0, "mean_absolute_difference_in_changes_between_members_as_percent_of_their_mean_size": 0.0}, "PBEsol against r²SCAN": {"on_each_member's_sign": {"agree": 3, "disagree": 0}, "on_each_pair's_order": {"agree": 3, "disagree": 0}, "mean_difference": -0.11, "mean_absolute_difference_as_percent_of_the_mean_size": 10.7, "mean_absolute_difference_in_changes_between_members_as_percent_of_their_mean_size": 5.9}}}, {"quantity": "F 1s binding energy from the clean face's vacuum level, in eV", "methods_and_checks": ["Plane-wave PAW DFT in VASP 6.6.1, as the difference of total energies with and without a core hole, corrected on a surface for the hole's periodic images. Each functional takes the same structure, which r²SCAN+rVV10 in our DFT code relaxed, mostly from a learned potential's proposal. Each element's binding energies are tied to one measured line, so the functionals' agreement on their size shows little, and it's their changes between members that test them. The runs have a frozen core, and on our test molecules r²SCAN's 2p shifts of Al, Si, P and S were on average 6 to 7% larger than all-electron PySCF's, by up to 0.6 eV, and some metals' were off by as large a share or more. A small shift whose initial- and final-state parts nearly cancel can be off by a larger one. A member with unlike atoms of an element gives the sort that its note names. Unless the quantity names an element, that atom can be of another element from one member to the next, as the one that binds comes first. Outside metals each face has its own zero, its vacuum level, so a change of binding energy between faces includes that of their potentials, and spectra wouldn't show it as it stands. Members can differ in their site and coverage, and their own records have the known errors."], "members": [{"member": "SF4", "note": "1s of F, bonded to Si of the surface; its own record has a doubt; its sort is unchecked against measurements", "r²SCAN": 690.39, "HSE06": 690.26, "PBEsol": 690.32}, {"member": "SF6", "note": "1s of F, bonded to Si of the surface; its sort is unchecked against measurements", "r²SCAN": 690.5, "HSE06": 690.37, "PBEsol": 690.42}], "agreement": {"margin": 0.1, "all methods": {"on_each_member's_sign": {"agree": 2, "disagree": 0}, "on_each_pair's_order": {"agree": 0, "disagree": 0, "too_close_to_tell": 1}}, "HSE06 against r²SCAN": {"on_each_member's_sign": {"agree": 2, "disagree": 0}, "on_each_pair's_order": {"agree": 1, "disagree": 0}, "mean_difference": -0.13, "mean_absolute_difference_as_percent_of_the_mean_size": 0.0, "mean_absolute_difference_in_changes_between_members_as_percent_of_their_mean_size": 0.0}, "PBEsol against r²SCAN": {"on_each_member's_sign": {"agree": 2, "disagree": 0}, "on_each_pair's_order": {"agree": 0, "disagree": 0, "too_close_to_tell": 1}, "mean_difference": -0.075, "mean_absolute_difference_as_percent_of_the_mean_size": 0.0, "mean_absolute_difference_in_changes_between_members_as_percent_of_their_mean_size": 9.1}}}]}